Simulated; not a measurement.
{"property": "formation energy and charge levels of a defect in a 2D semiconductor or insulator", "host": "monolayer MoSSe (Janus 2H)", "formula": "MoSSe", "defect": "Si on a site of Se", "symbol": "Si_Se", "series": ["Atoms on a site of Se, in monolayer MoSSe, with what is put in changing", "Monolayers with Si on the site of an anion, with the host changing"], "method": "Plane-wave PAW DFT in our DFT code, on a free-standing monolayer that repeats only in its plane, with no symmetry and no vibrations. r²SCAN+rVV10 made 76 rough relaxations in a cell of 48 sites at one k-point, from different sites, remade bonds, random moves and net spins, and from the lowest neutral shapes among 120 relaxations in a learned potential. The search had no starts from the learned potential PET-MAD. In 3,051 other cases its starts gave a neutral form over 0.1 eV (4% of a typical gap) below the other first starts' in 1.0%, and such a form of another defect in 2.4%. That test covered only neutral states. r²SCAN+rVV10 relaxed the lowest few at each charge in the main cell of 108 sites at Γ, and HSE06, which has no dispersion here, relaxed the lowest few of those, and each charge's shape at the next. r²SCAN+rVV10 also tried HSE06's lowest. rev-vdW-DF2 relaxed only r²SCAN+rVV10's lowest, or failing that HSE06's. Each of these three functionals has its own lattice, which is held. Forces were brought under 0.025 eV/Å. The charges from −2 to +2 were tried. The screened hybrid is a single point on HSE06's structure. It is r²SCAN with a share of exact exchange that follows the sheet's calculated screening, from 6% at short range to 100% at long range. Spin–orbit coupling is only in the values that name it, which are single points with any moment along the normal. Each listed charge's lowest state in the main cell was tested by our DFT code's search for lower electronic states. A charged cell is corrected to a lone defect by our own form of the dielectric-slab correction (after Komsa and others, Phys. Rev. X 4, 031044), with r²SCAN+rVV10's static polarisabilities and the far atoms' potentials.", "lab_check_and_known_error": "This kind missed its lab check for levels, sites and ionisation energies, and passed it for the type of doping. The levels were measured by tunnelling in Mo and W dichalcogenides on substrates, while these sheets are free, and are themselves uncertain by 0.1 to 0.35 eV. With spin–orbit shifts added, HSE06's one-electron levels missed 21 measured depths by 0.30 eV on average (14% of the gap, against a mark of 10%), mostly by being shallower, and ordered 87% of clearly different pairs rightly. Its charge transition levels missed 12 by 0.29 eV (15%), the screened hybrid's by 0.27 (14%), and both ordered only 55% rightly. HSE06 had the measured type of doping in 24 of 26 cases, and the site, shape or spin in 10 of 14, some of them measured on thicker crystals, and two hosts' ionisation energies missed by 3% on average. Before doubtful measurements were set aside those were 25 of 29, 10 of 15 and, for three hosts, 6%. No formation energy was checked against a measurement. In r²SCAN+rVV10, and mostly in Mo and W dichalcogenides, a cell about twice as large moved formation energies and levels by 0.02 eV on average (under 1% of the mean energy or gap), though a shallow carrier's can move by 0.2. In that functional VASP repeated 49 formation energies to 0.02 eV on average (0.7% of their mean size), and 99 levels to under 0.01 eV (0.3% of the gap). In 59 cases from across this kind, a search with three times the starts found an HSE06 state that was over 0.1 eV lower (4% of a typical gap) at 10 of 195 charges, by up to 0.85 eV, though at none in a Mo or W dichalcogenide.", "definitions": "A defect counts as named while its guests stay near their sites and no other atom leaves its own by most of a bond. Other defects of the same atoms, such as swaps, weren't searched in full. Charge transition levels are thermodynamic, between the lowest shapes and spins found at each charge, and include the weakly screened energy of charging a sheet in vacuum. Of the band gaps, only the screened hybrid's and G₀W₀'s have that energy too, so a level just beyond another method's edge (a negative depth) can be inside a free sheet's gap. The screened hybrid's depths can be a few tenths of an eV too large, as its gap is mostly wider than G₀W₀'s and lacks spin–orbit coupling. A substrate or a dielectric would narrow the gap, and make donors and acceptors shallower. A carrier spreads over the cell if its mean weight on the outer half of the atoms is over 60% of that on all. A charge that is only such a carrier isn't counted, and a method that doesn't hold a charge has no value for its levels. A defect that is positive at mid-gap acts as a donor, and one that is negative as an acceptor, while a neutral one may still be a deep trap. There two charges are given where a level lies within 0.1 eV, and a neutral defect's spread carrier counts as given up. The screening length is 2π times the in-plane polarisability. One-electron levels are Kohn–Sham eigenvalues above that method's valence band, aligned by the far atoms with no charge correction. They're among the ten bands on either side of the last filled one, less those that spread over the cell. Without spin or spin–orbit coupling each holds two electrons. HSE06's solid reservoirs have r²SCAN+rVV10's cells, which are scaled to its own minimum unless they hold layers, chains or molecules. In a limit that is rich in one of the host's elements, the monolayer sets the other's, and no further compound is considered. A method in which the monolayer is unstable against its elements has no such limits. Heights count from the bent sheet, and nearest atoms are in Å from the defect's middle, with z along the normal. Moments are Hirshfeld's. A small v is a vacancy.", "notes": ["Si_Se(+1) is counted, in r²SCAN+rVV10 and the runs that start from it, with a net spin of 3 μB and another shape. There: One Si lies 0.05 Å inwards from a site of Se, with 3 Mo at 2.50 Å.", "At the charge +2, HSE06 didn't hold a further hole at the defect.", "In the screened hybrid the charge +1 is stable over less than 0.15 eV, which is within the method's error."], "host_values": {"vacuum": "Energies count from the mean of the two faces' vacuum levels. In HSE06 that of the S face, at positive z, lies 0.78 eV above the Se face's.", "lattice_constants_Å": {"HSE06": [3.215], "r²SCAN+rVV10": [3.237], "rev-vdW-DF2": [3.236]}, "bonds_in_HSE06_Å": {"Mo–S": [2.4], "Mo–Se": [2.5]}, "band_gap_eV": {"HSE06": 2.1, "screened hybrid": 2.59, "r²SCAN+rVV10": 1.67, "rev-vdW-DF2": 1.61, "r²SCAN+rVV10 with spin–orbit coupling": 1.6, "G₀W₀ from r²SCAN, on HSE06's structure": 2.33}, "valence_band_from_the_vacuum_eV": {"HSE06": -6.07, "screened hybrid": -6.33, "r²SCAN+rVV10": -5.88, "rev-vdW-DF2": -5.86, "r²SCAN+rVV10 with spin–orbit coupling": -5.82}, "static_screening_length_in_r²SCAN+rVV10_Å": 46.3, "formation_energy_eV_per_formula_unit": {"HSE06": -2.58, "r²SCAN+rVV10": -2.38, "rev-vdW-DF2": -2.23}}, "formation_energy_when_neutral_eV": {"from diamond-structure Si and solid Se (P3_121)": {"HSE06": 3.06, "r²SCAN+rVV10": 3.09, "rev-vdW-DF2": 2.88}}, "charge_with_the_Fermi_level_at_mid_gap": {"HSE06": "0 or -1", "screened hybrid": "0 or -1", "r²SCAN+rVV10": "0 or -1", "rev-vdW-DF2": "0 or -1"}, "charges_stable_within_the_gap": {"HSE06": [0, -1], "screened hybrid": [1, 0, -1]}, "charge_transition_levels": [{"transition": "(+1/0)", "caution": "Some of these results are doubtful; see the notes after them.", "from_the_vacuum_eV": {"HSE06": -6.25, "screened hybrid": -6.23, "r²SCAN+rVV10": -6.37, "rev-vdW-DF2": -6.38, "r²SCAN+rVV10 with spin–orbit coupling": -6.35}, "above_the_valence_band_eV": {"HSE06": -0.19, "screened hybrid": 0.11, "r²SCAN+rVV10": -0.49, "rev-vdW-DF2": -0.51, "r²SCAN+rVV10 with spin–orbit coupling": -0.54}, "below_the_conduction_band_eV": {"HSE06": 2.29, "screened hybrid": 2.49, "r²SCAN+rVV10": 2.16, "rev-vdW-DF2": 2.13, "r²SCAN+rVV10 with spin–orbit coupling": 2.13}, "notes_on_the_results": {"caution": ["At the charge +1, r²SCAN+rVV10 has another shape or spin than HSE06, and rev-vdW-DF2 starts from that. At the charge +1 the carrier is lower when spread over the cell in r²SCAN+rVV10, where a higher state that holds it is counted."]}}, {"transition": "(0/-1)", "from_the_vacuum_eV": {"HSE06": -5.0, "screened hybrid": -5.09, "r²SCAN+rVV10": -5.03, "rev-vdW-DF2": -4.99, "r²SCAN+rVV10 with spin–orbit coupling": -5.03}, "above_the_valence_band_eV": {"HSE06": 1.07, "screened hybrid": 1.25, "r²SCAN+rVV10": 0.85, "rev-vdW-DF2": 0.87, "r²SCAN+rVV10 with spin–orbit coupling": 0.78}, "below_the_conduction_band_eV": {"HSE06": 1.03, "screened hybrid": 1.35, "r²SCAN+rVV10": 0.82, "rev-vdW-DF2": 0.74, "r²SCAN+rVV10 with spin–orbit coupling": 0.81}}, {"transition": "(-1/-2)", "from_the_vacuum_eV": {"HSE06": -3.64, "screened hybrid": -3.63, "r²SCAN+rVV10": -3.66, "rev-vdW-DF2": -3.84, "r²SCAN+rVV10 with spin–orbit coupling": -3.66}, "above_the_valence_band_eV": {"HSE06": 2.43, "screened hybrid": 2.71, "r²SCAN+rVV10": 2.22, "rev-vdW-DF2": 2.02, "r²SCAN+rVV10 with spin–orbit coupling": 2.16}, "below_the_conduction_band_eV": {"HSE06": -0.33, "screened hybrid": -0.11, "r²SCAN+rVV10": -0.55, "rev-vdW-DF2": -0.41, "r²SCAN+rVV10 with spin–orbit coupling": -0.56}}], "agreement_of_the_methods": "HSE06, r²SCAN+rVV10 and rev-vdW-DF2 agree on the sign of the formation energy from the elements, and span 0.21 eV, or 7% of the largest. HSE06, screened hybrid, r²SCAN+rVV10 and rev-vdW-DF2 agree on its charge at mid-gap, though a level lies close to there. From the vacuum, the 4 functionals' (+1/0) levels span 0.15 eV, or 7% of HSE06's gap. From the vacuum, the 4 functionals' (0/-1) levels span 0.10 eV, or 5% of HSE06's gap. From the vacuum, the 4 functionals' (-1/-2) levels span 0.21 eV, or 10% of HSE06's gap.", "states": [{"charge": 1, "method": "HSE06", "net_spin_μB": 1, "structure": "One Si lies 0.60 Å inwards from a site of Se, with 3 Mo at 2.36 Å and 1 S at 2.46 Å.", "largest_moments_μB": ["Mo 0.22", "Mo 0.21", "Mo 0.21"], "Bader_charges_e": ["Si +0.52"], "one_electron_levels_in_the_gap_eV": {"HSE06": ["1.56: up, empty, 41% on Si, 34% on Mo, 15% on Se, 10% on S", "1.77: up, empty, 72% on Mo, 14% on Se, 13% on S", "2.05: up, empty, 66% on Mo, 19% on Se, 14% on S", "0.34: down, empty, 66% on Mo, 20% on S, 12% on Se", "1.59: down, empty, 40% on Si, 34% on Mo, 16% on Se, 10% on S", "2.09: down, empty, 60% on Mo, 24% on Se, 16% on S"], "r²SCAN+rVV10 with spin–orbit coupling": ["0.10: empty", "0.15: empty", "0.84: empty"]}, "charge_correction_eV": 0.76, "nearest_atoms": ["Si 0.00 0.00 -0.96", "Mo 1.77 1.02 0.20", "Mo 0.04 -2.06 0.20", "Mo -1.76 1.06 0.20", "S 0.00 0.00 1.51", "Se 3.22 0.01 -1.56", "Se -3.22 0.00 -1.54", "Se 1.62 2.79 -1.56", "Se -1.61 -2.79 -1.54", "Se -1.62 2.80 -1.57", "Se 1.61 -2.80 -1.57", "Mo 3.21 -1.85 0.13", "Mo 0.00 3.70 0.13"], "next_states_found": [{"higher_by_eV": {"HSE06": 0.2}, "net_spin_μB": 3, "structure": "One Si lies on a site of Se, with 3 Mo at 2.51 Å."}, {"higher_by_eV": {"HSE06": 0.32}, "net_spin_μB": 1, "structure": "One Si lies 0.07 Å inwards from a site of Se, with 3 Mo at 2.47 (×2) and 2.50 Å. Its moments are opposed (a broken-symmetry state), so this isn't a true gap between multiplets."}]}, {"charge": 0, "method": "HSE06", "net_spin_μB": 0, "structure": "One Si lies 0.58 Å inwards from a site of Se, with 3 Mo at 2.35 Å and 1 S at 2.49 Å.", "Bader_charges_e": ["Si +0.54"], "one_electron_levels_in_the_gap_eV": {"HSE06": ["1.69: empty, 41% on Si, 33% on Mo, 16% on Se, 10% on S"], "r²SCAN+rVV10 with spin–orbit coupling": ["1.20 (×2): empty"]}, "nearest_atoms": ["Si 0.00 0.00 -0.99", "Mo 0.00 -2.04 0.17", "Mo 1.77 1.02 0.18", "Mo -1.77 1.02 0.17", "S 0.00 0.00 1.51", "Se -1.62 2.79 -1.57", "Se 1.61 -2.79 -1.57", "Se -3.23 0.00 -1.57", "Se 3.22 0.00 -1.57", "Se 1.62 2.79 -1.57", "Se -1.61 -2.80 -1.57", "Mo 3.21 -1.85 0.12", "Mo 0.00 3.71 0.12", "Mo -3.21 -1.85 0.12"], "next_states_found": [{"higher_by_eV": {"HSE06": 0.29}, "net_spin_μB": 2, "structure": "One Si lies 0.11 Å inwards and 0.08 Å sideways from a site of Se, with 3 Mo at 2.42 and 2.50 (×2) Å."}, {"higher_by_eV": {"HSE06": 0.36}, "net_spin_μB": 0, "structure": "One Si lies 0.13 Å inwards and 0.08 Å sideways from a site of Se, with 3 Mo at 2.43 (×2) and 2.54 Å. Its moments are opposed (a broken-symmetry state), so this isn't a true gap between multiplets."}]}, {"charge": -1, "method": "HSE06", "net_spin_μB": 1, "structure": "One Si lies 0.17 Å inwards from a site of Se, with 3 Mo at 2.44 Å.", "largest_moments_μB": ["Si 0.58", "Mo 0.07", "Mo 0.07", "Mo 0.07"], "Bader_charges_e": ["Si +0.20"], "one_electron_levels_in_the_gap_eV": {"HSE06": ["0.14 (×3): up, filled, 63% on Mo, 13% on S, 12% on Si, 12% on Se", "0.01: down, filled, 56% on Mo, 35% on S, 8% on Se", "0.19 (×2): down, filled, 68% on Mo, 14% on S, 12% on Se, 7% on Si", "1.86: down, empty, 42% on Si, 33% on Mo, 17% on Se, 7% on S"], "r²SCAN+rVV10 with spin–orbit coupling": ["0.03 (×2): filled", "0.10: filled", "0.16 (×2): filled", "0.20: filled", "1.44: empty"]}, "charge_correction_eV": 0.74, "nearest_atoms": ["Si 0.00 0.00 -1.38", "Mo 0.00 -1.89 0.16", "Mo -1.64 0.95 0.16", "Mo 1.64 0.95 0.16", "S 0.00 0.00 1.65", "Se -1.59 2.76 -1.56", "Se 1.59 -2.75 -1.56", "Se 3.18 0.00 -1.56", "Se 1.59 2.76 -1.56", "Se -3.18 0.00 -1.56", "Se -1.59 -2.75 -1.56"]}, {"charge": -2, "method": "HSE06", "net_spin_μB": 0, "structure": "One Si lies on a site of Se, with 3 Mo at 2.56 Å.", "Bader_charges_e": ["Si +0.03"], "one_electron_levels_in_the_gap_eV": {"HSE06": ["0.12: filled, 55% on Mo, 36% on S, 7% on Se", "0.56 (×2): filled, 58% on Mo, 15% on S, 15% on Si, 12% on Se", "0.88: filled, 51% on Si, 30% on Mo, 13% on Se, 6% on S"], "r²SCAN+rVV10 with spin–orbit coupling": ["0.11 (×2): filled", "0.52 (×4): filled", "0.85 (×2): filled"]}, "charge_correction_eV": 3.05, "nearest_atoms": ["Si 0.00 0.00 -1.60", "Mo 1.59 0.92 0.17", "Mo 0.00 -1.84 0.17", "Mo -1.59 0.92 0.17", "Se -3.15 0.00 -1.55", "Se 3.15 0.00 -1.55", "Se 1.58 2.73 -1.55", "Se -1.57 -2.73 -1.55", "Se -1.58 2.73 -1.55", "Se 1.58 -2.73 -1.55", "S 0.00 0.00 1.69"]}], "lowest_neutral_shapes_of_the_search": [{"method": "r²SCAN+rVV10, roughly, in the small cell", "above_the_lowest_eV": 0.0, "net_spin_μB": 0, "structure": "One Si lies 0.58 Å inwards from a site of Se, with 3 Mo at 2.36 Å and 1 S at 2.50 Å."}, {"method": "r²SCAN+rVV10, roughly, in the small cell", "above_the_lowest_eV": 0.23, "net_spin_μB": 2, "structure": "One Si lies 0.11 Å inwards and 0.07 Å sideways from a site of Se, with 3 Mo at 2.43, 2.48 and 2.52 Å."}, {"method": "r²SCAN+rVV10, roughly, in the small cell", "above_the_lowest_eV": 0.48, "net_spin_μB": 2, "structure": "One Si lies 0.26 Å outwards from a site of Se, with 3 Mo at 2.68 and 2.71 (×2) Å."}], "run_times": ["r²SCAN+rVV10 single point in our DFT code (48 atoms): 18 s on 4 vCPUs (AMD EPYC).", "r²SCAN+rVV10 rough relaxations of the search, up to eight in turn, in our DFT code, 20 runs (48 atoms): 39 to 1,547 s each on 4 vCPUs (AMD EPYC 9755).", "relaxations with a learned potential, and not DFT (48 atoms): 2 s on one shared H100.", "r²SCAN+rVV10 single point in our DFT code, 6 runs (108 atoms): 32 to 153 s each on 16 vCPUs (AMD EPYC, AMD EPYC 9755, Intel Xeon 6975P-C).", "r²SCAN+rVV10 relaxation in our DFT code, 12 runs (108 atoms): 87 to 259 s each on 16 vCPUs (AMD EPYC 9755, Intel Xeon 6975P-C).", "HSE06 single point in our DFT code (108 atoms): 18 s on one H200.", "HSE06 relaxation in our DFT code, 12 runs (108 atoms): 12 to 36 s each on one H100.", "HSE06 search for a lower electronic state in our DFT code, 4 runs (108 atoms): 32 to 65 s each on one H100.", "r²SCAN+rVV10 search for a lower electronic state in our DFT code, 4 runs (108 atoms): 310 to 562 s each on 16 vCPUs (AMD EPYC 9755, Intel Xeon 6975P-C).", "screened hybrid single point in our DFT code (108 atoms): 24 s on one H200.", "screened hybrid single point with a search for a lower electronic state in our DFT code, 4 runs (108 atoms): 40 to 104 s each on one H100.", "rev-vdW-DF2 single point in our DFT code (108 atoms): 30 s on 16 vCPUs (AMD EPYC).", "rev-vdW-DF2 relaxation with a search for a lower electronic state in our DFT code, 4 runs (108 atoms): 94 to 282 s each on 16 vCPUs (AMD EPYC 9755, Intel Xeon 6975P-C, Intel Xeon Platinum 8488C).", "r²SCAN+rVV10 spin–orbit single point in our DFT code (108 atoms): 14 s on one H200.", "r²SCAN+rVV10 spin–orbit single point with a search for a lower electronic state in our DFT code, 4 runs (108 atoms): 20 to 44 s each on one H100."]}